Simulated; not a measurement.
{"material": "amorphous Ho₀.₈Zr₀.₂O₁.₃₇N₀.₁₅ on GaN", "family": "amorphous insulators on GaN and silicon carbide", "design": {"channel": "GaN", "host": "Ho", "guest": "Zr", "share": 0.2, "nitrogen": 0.1}, "what": "one cell of amorphous Ho₀.₈Zr₀.₂O₁.₃₇N₀.₁₅", "formula": "Ho32Zr8N6O55", "method": "Quenched from the melt with the learned potential PET-MAD, which also gave the vibrations, and relaxed with its cell in r²SCAN (our DFT code). The gap with vibrations is from one snapshot, so its difference from the gap at rest is noisy. A gap is at Γ. It passes over one filled level for every 20 anions, and up to as many empty ones that are spread over fewer than ten atoms. The optical permittivity is from r²SCAN in VASP.", "check_against_measurements": {"summary": "Barriers for holes were compared with 18 photoemission values from three groups, mostly of simple oxides on GaN. A change of insulator within one group's values was 0.63 eV off, against 1.03 eV for predicting no change, but among the metal oxides alone it was hardly better than predicting no change. Barriers for electrons failed the same check (1.6 eV off, no better than no change), and oxynitrides, the interface's own dipole and the other properties are unchecked.", "properties": {"barrier for holes": {"bar": "missed, with an error in a change of 0.63 eV, where 0.5 was allowed and predicting no change gives 1.03", "least_change_taken_as_resolved": "0.65 eV"}}, "failed": {"barrier for electrons": "an error in a change of 1.63 eV, against a bar of 0.50 and 1.60 for predicting no change"}}, "caveats": ["The learned potential treated Ho as Y. DFT has Ho with its 4f shell in the core, so the edges leave out any 4f levels.", "The hybrid's gaps of these glasses can miss those of real films by about 2 eV either way. Silica's is 9.9 eV against a measured 8.9 (Afanas'ev and Stesmans, 2000), and MgO's barriers on GaN are 2.3 eV for holes and 0.1 for electrons, against a measured 1.2 and 2.8 (Supardan and colleagues, 2019)."], "caution": "Some of these results are doubtful; see the notes after them.", "quench_ps": 13.8, "partly_crystallised": false, "density_g_cm3": 8.068, "optical_permittivity_zz": 4.289, "gap_ev": {"r2scan": 3.356, "hse06": 4.227, "dielectric_dependent_pbe0": 4.827, "dielectric_dependent_pbe0_with_vibrations": 4.908}, "cations": {"Ho": {"anions_around": 6.219, "median_bond_angstrom": 2.295}, "Zr": {"anions_around": 5.875, "median_bond_angstrom": 2.129}}, "largest_force_left_ev_angstrom": 0.045, "structure_from_learned_potential": {"lattice_angstrom": [[11.353, 0.0, 0.0], [0.0, 11.353, 0.0], [0.0, 0.0, 11.353]], "sites_fractional": [["Ho", 0.6095, 0.3945, 0.8039], ["Ho", 0.9628, 0.4953, 0.8255], ["Ho", 0.4165, 0.2447, 0.9941], ["O", 0.4576, 0.0294, 0.4267], ["Ho", 0.6798, 0.1312, 0.043], ["O", 0.0537, 0.0804, 0.0373], ["O", 0.5034, 0.4699, 0.4509], ["Ho", 0.336, 0.7718, 0.2566], ["O", 0.059, 0.1215, 0.7874], ["Zr", 0.5176, 0.1648, 0.5577], ["O", 0.4872, 0.8369, 0.6828], ["Ho", 0.1048, 0.9487, 0.3178], ["O", 0.4783, 0.7875, 0.4194], ["O", 0.9739, 0.0812, 0.2496], ["N", 0.6349, 0.2121, 0.4258], ["Ho", 0.3531, 0.8988, 0.5508], ["O", 0.1239, 0.3775, 0.2889], ["Ho", 0.444, 0.6976, 0.8043], ["Ho", 0.1467, 0.682, 0.5315], ["Ho", 0.8275, 0.1066, 0.3741], ["Zr", 0.5843, 0.9088, 0.3445], ["Zr", 0.7276, 0.6244, 0.9124], ["O", 0.5883, 0.9764, 0.9575], ["O", 0.8455, 0.9582, 0.6903], ["O", 0.8388, 0.0523, 0.9226], ["O", 0.3597, 0.3429, 0.8343], ["O", 0.6756, 0.768, 0.268], ["Zr", 0.9948, 0.2818, 0.6545], ["Ho", 0.1022, 0.2137, 0.178], ["O", 0.7286, 0.7549, 0.7765], ["Zr", 0.514, 0.5371, 0.0902], ["Ho", 0.2237, 0.2811, 0.4386], ["Ho", 0.6057, 0.6132, 0.3838], ["O", 0.3712, 0.2849, 0.5752], ["Zr", 0.759, 0.3304, 0.51], ["N", 0.9436, 0.4332, 0.5841], ["Ho", 0.6776, 0.8688, 0.6263], ["Ho", 0.8057, 0.4285, 0.1321], ["O", 0.8389, 0.2497, 0.0625], ["Ho", 0.2574, 0.2036, 0.7345], ["O", 0.7339, 0.9976, 0.1878], ["N", 0.5489, 0.6785, 0.9826], ["Ho", 0.2137, 0.9822, 0.9934], ["O", 0.1185, 0.5938, 0.9299], ["O", 0.229, 0.8152, 0.4118], ["O", 0.3693, 0.0627, 0.6487], ["O", 0.7533, 0.5018, 0.4585], ["Ho", 0.3821, 0.4823, 0.5926], ["Ho", 0.2159, 0.432, 0.9328], ["O", 0.6488, 0.4594, 0.9919], ["O", 0.3192, 0.8447, 0.8782], ["N", 0.7656, 0.5166, 0.7784], ["O", 0.8791, 0.5549, 0.9925], ["O", 0.4779, 0.9128, 0.1993], ["Ho", 0.8838, 0.8526, 0.8434], ["O", 0.3565, 0.3113, 0.3057], ["O", 0.9139, 0.5612, 0.2242], ["Ho", 0.6272, 0.8393, 0.0783], ["Ho", 0.7592, 0.1349, 0.7403], ["O", 0.8066, 0.7897, 0.0098], ["O", 0.2734, 0.1593, 0.0993], ["O", 0.9702, 0.6631, 0.4627], ["O", 0.5909, 0.215, 0.891], ["N", 0.3595, 0.4379, 0.081], ["O", 0.1195, 0.3673, 0.7706], ["O", 0.7232, 0.9521, 0.4423], ["O", 0.5041, 0.5361, 0.729], ["Ho", 0.1568, 0.7493, 0.8118], ["O", 0.6359, 0.4827, 0.2215], ["Ho", 0.9681, 0.4738, 0.3826], ["Ho", 0.9099, 0.9628, 0.101], ["O", 0.9628, 0.9408, 0.4469], ["Ho", 0.0165, 0.6676, 0.0984], ["N", 0.866, 0.1807, 0.5678], ["Ho", 0.3734, 0.0873, 0.2415], ["O", 0.7207, 0.7265, 0.5077], ["O", 0.1903, 0.6296, 0.2004], ["O", 0.6026, 0.0481, 0.6697], ["Ho", 0.8303, 0.6079, 0.6135], ["O", 0.1558, 0.8649, 0.6395], ["O", 0.1289, 0.1837, 0.5746], ["Ho", 0.8547, 0.7918, 0.3712], ["O", 0.9799, 0.6838, 0.7391], ["O", 0.2037, 0.1183, 0.336], ["O", 0.2783, 0.6444, 0.6865], ["O", 0.8507, 0.3158, 0.3396], ["Zr", 0.2798, 0.484, 0.2476], ["O", 0.3282, 0.1017, 0.8856], ["O", 0.2426, 0.9224, 0.1758], ["Ho", 0.5429, 0.3325, 0.3067], ["O", 0.528, 0.1966, 0.1537], ["O", 0.8787, 0.2898, 0.8031], ["Ho", 0.4651, 0.9918, 0.8133], ["O", 0.9805, 0.8248, 0.2172], ["O", 0.0531, 0.8482, 0.9515], ["O", 0.4302, 0.6009, 0.2465], ["Zr", 0.9682, 0.1983, 0.9315], ["O", 0.0712, 0.3268, 0.0122], ["O", 0.2345, 0.5128, 0.453], ["Ho", 0.0205, 0.009, 0.6158], ["O", 0.6403, 0.2828, 0.6486]]}, "structure_after_r2scan": {"lattice_angstrom": [[11.056, -0.103, 0.207], [-0.103, 11.319, -0.27], [0.207, -0.27, 11.477]], "sites_fractional": [["Ho", 0.587, 0.3918, 0.8065], ["Ho", 0.9689, 0.5026, 0.8126], ["Ho", 0.414, 0.2411, 0.0027], ["O", 0.4533, 0.0302, 0.4277], ["Ho", 0.6801, 0.1271, 0.0423], ["O", 0.0516, 0.0801, 0.036], ["O", 0.5005, 0.4753, 0.4469], ["Ho", 0.3331, 0.7714, 0.2566], ["O", 0.0627, 0.1263, 0.7852], ["Zr", 0.5152, 0.1652, 0.5591], ["O", 0.4869, 0.8415, 0.6779], ["Ho", 0.1037, 0.9474, 0.3142], ["O", 0.4787, 0.7902, 0.4176], ["O", 0.9706, 0.0705, 0.2481], ["N", 0.6405, 0.2128, 0.4284], ["Ho", 0.3536, 0.8976, 0.551], ["O", 0.1269, 0.3736, 0.2933], ["Ho", 0.4514, 0.7055, 0.7992], ["Ho", 0.1431, 0.6869, 0.5316], ["Ho", 0.8345, 0.1058, 0.3883], ["Zr", 0.5863, 0.911, 0.339], ["Zr", 0.7237, 0.6238, 0.9046], ["O", 0.5808, 0.9723, 0.954], ["O", 0.8446, 0.9599, 0.6927], ["O", 0.8385, 0.0522, 0.9221], ["O", 0.3722, 0.34, 0.8455], ["O", 0.6783, 0.7663, 0.2639], ["Zr", 0.9973, 0.2829, 0.6579], ["Ho", 0.0978, 0.2088, 0.1818], ["O", 0.7208, 0.7534, 0.7683], ["Zr", 0.5139, 0.5375, 0.0934], ["Ho", 0.2202, 0.2824, 0.4408], ["Ho", 0.6063, 0.6166, 0.3788], ["O", 0.368, 0.2897, 0.5789], ["Zr", 0.7633, 0.3318, 0.5223], ["N", 0.9517, 0.4348, 0.5893], ["Ho", 0.6789, 0.8717, 0.6221], ["Ho", 0.8051, 0.436, 0.1086], ["O", 0.8383, 0.2515, 0.0673], ["Ho", 0.258, 0.2063, 0.7389], ["O", 0.7234, 0.9935, 0.1777], ["N", 0.5409, 0.6741, 0.9798], ["Ho", 0.2158, 0.9798, 0.9977], ["O", 0.1258, 0.5986, 0.9236], ["O", 0.2242, 0.8191, 0.4113], ["O", 0.3678, 0.0646, 0.6515], ["O", 0.7569, 0.4961, 0.456], ["Ho", 0.376, 0.4884, 0.5893], ["Ho", 0.2215, 0.4362, 0.9374], ["O", 0.6483, 0.4589, 0.9864], ["O", 0.3219, 0.8485, 0.8747], ["N", 0.7588, 0.5128, 0.7697], ["O", 0.8809, 0.5625, 0.9825], ["O", 0.4727, 0.9123, 0.202], ["Ho", 0.8795, 0.856, 0.8391], ["O", 0.3645, 0.3007, 0.3141], ["O", 0.9222, 0.5485, 0.2156], ["Ho", 0.6167, 0.8425, 0.073], ["Ho", 0.7548, 0.1392, 0.7484], ["O", 0.7972, 0.7937, 0.9995], ["O", 0.2747, 0.1486, 0.1074], ["O", 0.9673, 0.6632, 0.461], ["O", 0.5923, 0.207, 0.8913], ["N", 0.3611, 0.4314, 0.0882], ["O", 0.1305, 0.3746, 0.7724], ["O", 0.7248, 0.9477, 0.4415], ["O", 0.4934, 0.5347, 0.7289], ["Ho", 0.1585, 0.7532, 0.8087], ["O", 0.6405, 0.4823, 0.218], ["Ho", 0.9645, 0.4722, 0.38], ["Ho", 0.9086, 0.9549, 0.0986], ["O", 0.9633, 0.9416, 0.4495], ["Ho", 0.0229, 0.6629, 0.0979], ["N", 0.865, 0.1786, 0.5808], ["Ho", 0.3766, 0.0929, 0.2476], ["O", 0.7199, 0.7229, 0.5053], ["O", 0.191, 0.6229, 0.1996], ["O", 0.6035, 0.051, 0.665], ["Ho", 0.8251, 0.6105, 0.613], ["O", 0.154, 0.8659, 0.6422], ["O", 0.133, 0.1804, 0.5766], ["Ho", 0.8556, 0.7901, 0.3721], ["O", 0.9793, 0.6855, 0.7354], ["O", 0.1963, 0.1206, 0.3351], ["O", 0.2811, 0.6546, 0.6768], ["O", 0.8735, 0.299, 0.3659], ["Zr", 0.2783, 0.483, 0.2559], ["O", 0.322, 0.1049, 0.8871], ["O", 0.2367, 0.9109, 0.1711], ["Ho", 0.5541, 0.3327, 0.3111], ["O", 0.5295, 0.1982, 0.155], ["O", 0.8853, 0.2951, 0.8128], ["Ho", 0.4644, 0.9987, 0.8104], ["O", 0.9755, 0.8203, 0.2126], ["O", 0.0494, 0.8528, 0.9482], ["O", 0.433, 0.604, 0.2505], ["Zr", 0.9722, 0.1975, 0.934], ["O", 0.0848, 0.3223, 0.0174], ["O", 0.2339, 0.52, 0.4497], ["Ho", 0.0238, 0.0103, 0.6172], ["O", 0.6354, 0.2827, 0.6552]]}, "notes_on_the_results": {"known_limit": "Against 12 measured cases on GaN and SiC, ten of this method's conduction edges were within about 0.8 eV, as often high as low. MgO's was about 3 eV too low, and that of an oxide of Al and Ti 1.5 eV too high. So a change in the barrier for electrons between insulators was no better than predicting none. Where our DFT code holds a lanthanide's 4f shell in the core, it uses pslibrary's PAW files with an added f projector. That projector was set by agreement with VASP, so a repeat in VASP isn't wholly independent. "}, "run_times": ["r²SCAN and HSE06 on the channel's crystal in our DFT code (4 atoms): 11 s on 16 vCPUs (Intel Xeon).", "melt, quench and vibrations of the glass with PET-MAD, 6 runs (101 atoms): 1,975 to 2,127 s each on 4 vCPUs (AMD EPYC).", "r²SCAN relaxation of the glass in our DFT code, 6 runs (101 atoms): 141 to 811 s each on 16 vCPUs (AMD EPYC, Intel Xeon).", "levels of the glass in our DFT code, once with HSE06 and twice with dielectric-dependent PBE0, 6 runs (101 atoms): 231 to 613 s each on 16 vCPUs (AMD EPYC, Intel Xeon).", "melt and quench of the insulator on the channel with PET-MAD, 10 runs (280 atoms): 1,167 to 1,548 s each on 16 vCPUs (AMD EPYC, Intel Xeon).", "r²SCAN relaxation of the stack in our DFT code, 10 runs (370 atoms): 350 to 778 s each on 16 vCPUs (AMD EPYC, Intel Xeon)."]}